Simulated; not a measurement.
{"formula": "NaBaH", "space_group": "P4/nmm", "property": "relaxed structure and formation energy", "method": {"name": "r²SCAN+rVV10", "program": "dft"}, "notes": ["The states at the Fermi level are averaged over about 0.1 eV.", "The formation energy leaves out zero-point energy, which matters with so much hydrogen.", "The formation energy is relative to bcc Na, bcc Ba and H₂ molecules."], "caution": "Some of these results are doubtful; see the notes after them.", "values": {"formation_energy_eV_per_atom": -0.337, "cohesive_energy_eV_per_atom": 2.24, "band_gap_eV": 0.0, "states_at_fermi_level_per_eV_per_atom": 0.24, "unenhanced_sommerfeld_coefficient_mJ_per_K2_per_mol_of_atoms": 0.57, "density_g_per_cm3": 2.61, "volume_Å3_per_atom": 34.26, "magnetic_order": "antiferromagnetic", "kind_of_order_is_decided_in_this_method": true, "net_moment_μB_per_formula_unit": 0.0, "dimensions_of_bonding": 3, "is_polar": false, "nearest_neighbours_Å": {"Ba–H": 2.63, "Na–Na": 3.59}, "neighbours": {"Na": "4 Na at 3.59 Å and 4 Ba at 4.29 Å", "Ba": "4 H at 2.63 Å, 4 Ba at 4.21 Å and 4 Na at 4.29 Å", "H": "4 Ba at 2.63 Å [HBa₄ tetrahedron, angles 106 to 116°]"}, "energy_above_hull_meV_per_atom": null}, "structure": {"origin_choice": 2, "cell": {"a": 4.469, "c": 10.293}, "sites": [["Na", "2c", 0.25, 0.25, 0.4167], ["Ba", "2c", 0.25, 0.25, 0.8646], ["H", "2a", 0.75, 0.25, 0]], "relaxed_in": "r²SCAN+rVV10", "before_relaxation": {"source": "a calculated one, made by putting other elements into a structure from the Materials Project or the Crystallography Open Database and relaxing it with the learned potential PET-OMat", "space_group": "C2/m", "cell": {"a": 6.357, "b": 6.517, "c": 9.814, "beta": 90.66}, "sites": [["Na", "4i", 0.2494, 0, 0.5839], ["Ba", "4i", 0.2515, 0, 0.1398], ["H", "4g", 0, 0.2507, 0]]}}, "notes_on_the_results": {"notes": ["A learned potential took the first steps in at least one of the crystal's relaxations, and DFT finished the one that gave this structure. No distortion of lower symmetry was looked for, except any that an order of spins or orbitals brings, so the crystal may be unstable against one.", "The energy above the hull has no value, since the competing phases weren't searched for spins that no one atom holds, which could lower them too. Nor were the elements, so the formation energy may be too low.", "The crystal's relaxation began in space group C2/m with 6 atoms in the primitive cell, and ended within 0.03 Å of the higher symmetry of space group P4/nmm.", "Through its 4 H, Ba shares edges with 4 Ba, and corners with 4 Ba (Ba–H–Ba 116°). That count leaves out Na.", "The spin density's absolute value adds up to 0.60 μB per formula unit, and the moments within atomic spheres, without their signs, to 0.03. Before it's relaxed, this state lies 3.8 meV per atom below the one without spin, and 4.2 on a finer k-mesh. DFT often gives a metal weak moments that the real one lacks, so this one's may not be real.", "In its magnetic order, a distortion strains the crystal by up to 0.4% and shifts atoms by up to 0.01 Å, which is averaged out in the structure that is given.", "It has no gap, as the valence and conduction bands overlap, by at least 0.64 eV."], "on_the_method": {"known_error": "On compounds with a large volume per atom in our tests, it missed measured formation enthalpies by 0.06 eV per atom and volumes by 1.7% on average. Its competing phases and elements may have used any of our builds. Put on one zero, their energies agreed within 0.13 meV per atom in nine of ten, but about one magnetic run in fifty ended in another state."}}, "run_times": {"relaxation_and_ground_state": ["The learned potential PET-MAD, first guess at the structure, which DFT may not use (6 atoms): 14 s on 4 vCPUs (AMD EPYC).", "r²SCAN+rVV10 single point, 4 runs (6 atoms): from 10 s (180 k-points, light settings) to 18 s (180 k-points, spin-polarised, light settings) on 4 vCPUs (Intel Xeon), summing to 60 s.", "r²SCAN+rVV10 relaxation, 2 runs (6 atoms): 10 s (180 k-points, 6 steps) and 28 s (432 k-points, 5 steps) on 16 vCPUs (Intel Xeon).", "r²SCAN+rVV10 relaxation (6 atoms, 72 k-points, 5 steps): 14 s on 4 vCPUs (Intel Xeon).", "r²SCAN+rVV10 single point, 24 runs: from 7 s (6 atoms, 128 k-points, light settings) to 58 s (12 atoms, 216 k-points, spin-polarised) on 4 vCPUs (Intel Xeon), summing to 8.1 min.", "r²SCAN+rVV10 single point (12 atoms, 512 k-points, spin-polarised): 55 s on 16 vCPUs (Intel Xeon).", "r²SCAN+rVV10 relaxation (12 atoms, 216 k-points, spin-polarised, 5 steps): 36 s on 16 vCPUs (Intel Xeon).", "r²SCAN+rVV10 single point with band energies (12 atoms, 216 k-points, bands at 154 k-points, spin-polarised): 33 s on 16 vCPUs (Intel Xeon).", "r²SCAN+rVV10 single point with band energies (12 atoms, 216 k-points, bands at 13 k-points, spin-polarised): 87 s on 4 vCPUs (Intel Xeon).", "Together these used 87 vCPU-minutes."]}}